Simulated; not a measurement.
{"formula": "Al2CrS4", "space_group": "Imma", "property": "relaxed structure and formation energy", "method": {"name": "r²SCAN", "program": "dft", "known_error": "On magnetic metals in our tests, it missed measured formation enthalpies by 0.08 eV per atom and volumes by 2% on average. Its competing phases and elements may have used any of our builds. Put on one zero, their energies agreed within 0.13 meV per atom in nine of ten, but about one magnetic run in fifty ended in another state."}, "notes": ["A learned potential took the relaxation's first steps, and DFT finished it. No distortion of lower symmetry was looked for, except any that an order of spins or orbitals brings, so the crystal may be unstable against one.", "The hull is built from a list of measured and predicted phases of these elements, in the same method. Most of those were relaxed by a learned potential and then loosely by DFT, which in a few left the potential's cell as it was.", "In our tests the cohesive energies of 22 transition metals missed by 0.4 eV per atom on average, and a compound carries its elements' errors in proportion.", "A label such as Al1 counts that element's sites, in the structure's order.", "The formation energy is relative to fcc Al, antiferromagnetic bcc Cr and orthorhombic S₈.", "The relaxed crystal is itself among the listed phases, one from the Materials Project.", "r²SCAN can give a metal moments that are too large, or that the real one lacks, and can choose the wrong order."], "caution": "Some of these results are doubtful; see the notes after them.", "structure": {"cell": {"a": 6.918, "b": 7.109, "c": 10.378}, "sites": [["Al", "4a", 0, 0, 0], ["Al", "4e", 0, 0.25, 0.6388], ["Cr", "4c", 0.25, 0.25, 0.25], ["S", "8h", 0, 0.0123, 0.2343], ["S", "8i", 0.2394, 0.25, -0.0021]], "relaxed_in": "r²SCAN", "before_relaxation": {"source": "a calculated one from the Materials Project", "space_group": "Imma", "cell": {"a": 7.059, "b": 7.195, "c": 10.04}, "sites": [["Al", "4a", 0, 0, 0], ["Al", "4e", 0, 0.25, 0.631], ["Cr", "4c", 0.25, 0.25, 0.25], ["S", "8h", 0, 0.0138, 0.2413], ["S", "8i", 0.2353, 0.25, 0.0068]]}}, "values": {"formation_energy_eV_per_atom": -1.121, "energy_above_hull_meV_per_atom": 33, "cohesive_energy_eV_per_atom": 4.33, "band_gap_eV": 0.0, "states_at_fermi_level_per_eV_per_atom": 0.07, "unenhanced_sommerfeld_coefficient_mJ_per_K2_per_mol_of_atoms": 0.16, "density_g_per_cm3": 3.05, "volume_Å3_per_atom": 18.23, "magnetic_order": "antiferromagnetic", "kind_of_order_is_decided_in_this_method": true, "net_moment_μB_per_formula_unit": 0.0, "dimensions_of_bonding": 3, "is_polar": false, "nearest_neighbours_Å": {"Al–S": 2.28, "Cr–S": 2.42}, "neighbours": {"Al1": "6 S at 2.43 Å [AlS₆ octahedron, angles 86 to 94°]", "Al2": "4 S (2 at 2.28 and 2 at 2.29 Å) [AlS₄ tetrahedron, angles 104 to 111°]", "Cr": "6 S (4 at 2.42 and 2 at 2.62 Å) [CrS₆ octahedron, angles 85 to 95°]", "S1": "2 Al at 2.28 and 2.43 Å and 2 Cr at 2.42 Å", "S2": "3 Al (1 at 2.29 and 2 at 2.43 Å) and 1 Cr at 2.62 Å"}, "shortest_distances_of_other_pairs_Å": {"Cr–Cr": 3.46, "Al–Al": 3.55, "Al–Cr": 3.59}, "lowest_mixture_of_other_formulas": [{"formula": "Al2S3", "space_group": "I4_1/amd", "share_of_atoms": 0.612, "formation_energy_eV_per_atom": -1.244, "structure_is_from": "the Materials Project"}, {"formula": "AlCr5S8", "space_group": "F-43m", "share_of_atoms": 0.357, "formation_energy_eV_per_atom": -1.078, "structure_is_from": "OQMD"}, {"formula": "CrAl", "space_group": "Pm-3m", "share_of_atoms": 0.031, "formation_energy_eV_per_atom": -0.232, "structure_is_by_analogy": true}], "energy_above_that_mixture_meV_per_atom": 33}, "measured": ["Measured on CrAl2S4 (spinel, Fd-3m): density 3.18 g/cm³ (X-ray density).", "Measured on CrAl2S4 (spinel, Fd-3m): density 3.19 g/cm³ (X-ray density)."], "notes_on_the_results": {"notes": ["The states at the Fermi level are averaged over about 0.1 eV. Its bands overlap so little that this average may be what gives it most of them, so they and the Sommerfeld coefficient are only rough.", "Through its 6 S, Al1 shares edges with 2 Al and 4 Cr, and corners with 6 Al (Al–S–Al 123°). Through its 4 S, Al2 shares corners with 6 Al (Al–S–Al 123°) and 6 Cr. Through its 6 S, Cr shares edges with 4 Al and 2 Cr, and corners with 6 Al.", "Learned potentials relaxed some other structures of this formula and put them higher, and DFT didn't calculate them, so one may still be lower. The nearest is in space group Fd-3m, and is estimated to lie about 35 meV per atom higher.", "It has no gap, as the valence and conduction bands overlap, by at least 0.03 eV.", "Its bands, in r²SCAN, touch or overlap only slightly, and that functional can close a real gap."]}, "run_times": {"relaxation_and_ground_state": ["The learned potential PET-OMat, first guess at the structure, which DFT may not use (14 atoms): 11 s on 4 vCPUs (AMD EPYC).", "r²SCAN single point, 3 runs (spin-polarised): from 3 s (14 atoms, 48 k-points) to 3 s (28 atoms, 108 k-points, light settings) on one H100 GPU, summing to 9 s.", "r²SCAN single point, 8 runs (spin-polarised): from 10 s (14 atoms, 200 k-points, light settings) to 39 s (28 atoms, 108 k-points, light settings) on 4 vCPUs, summing to 3.3 min.", "r²SCAN single point (28 atoms, 108 k-points, spin-polarised, light settings): 14 s on 16 vCPUs (AMD EPYC).", "r²SCAN relaxation (14 atoms, 180 k-points, spin-polarised, 10 steps): 18 s on 16 vCPUs (AMD EPYC).", "r²SCAN relaxation (14 atoms, 144 k-points, spin-polarised, 5 steps): 41 s on 4 vCPUs (Intel Xeon 6975P-C).", "r²SCAN single point with band energies, 3 runs (14 atoms, 144 k-points, spin-polarised): from 20 s (bands at 39 k-points) to 68 s (bands at 156 k-points) on 4 vCPUs, summing to 1.9 min.", "Together these used 33 vCPU-minutes and 9 s of an H100."]}}